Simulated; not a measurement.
{"formula": "Sc2MnB6", "space_group": "Pbam", "property": "magnetic ground state among collinear orders", "method": {"name": "r²SCAN", "program": "dft", "known_error": "On metals of V to Ni other than oxides and halides in our tests, it told rightly whether a magnet has a net moment or is an antiferromagnet in 82 of 96, made strong magnets' net moments 14% too large on average, and gave moments to 13 of 22 that have no magnetic order. Its competing phases and elements may have used any of our builds. Put on one zero, their energies agreed within 0.13 meV per atom in nine of ten, but about one magnetic run in fifty ended in another state."}, "notes": ["The moments are spins alone, and a site's is that within a sphere whose radius is about 0.4 of its atom's shortest bond.", "Plain r²SCAN's moments in the antiferromagnetic metals that we tested were about right where the measured ones are large, but 1 to 2 μB too high where those are about 2 μB or less. Plain r²SCAN also gives moments, small or large, to many metals that have no magnetic order."], "caution": "Some of these results are doubtful; see the notes after them.", "values": {"magnetic_order": "antiferromagnetic", "kind_of_order_is_decided_in_this_method": true, "net_moment_μB_per_formula_unit": 0.0, "site_moments_μB": {"Mn": [1.62, -1.62]}, "list_of_orders": [{"order": "the ground state's order (spins opposed in none of the Mn–Mn pairs at 3.32 Å, all at 4.69 Å and all at 4.72 Å)", "energy_meV_per_magnetic_atom": -50}, {"order": "spins opposed in none of the Mn–Mn pairs at 3.32 Å, half at 4.69 Å and all at 4.72 Å", "energy_meV_per_magnetic_atom": -22}, {"order": "spins opposed in none of the Mn–Mn pairs at 3.32 Å, all at 4.69 Å and none at 4.72 Å", "energy_meV_per_magnetic_atom": -16.7}, {"order": "spins opposed in none of the Mn–Mn pairs at 3.32 Å, half at 4.69 Å and half at 4.72 Å", "energy_meV_per_magnetic_atom": -13.8}, {"order": "parallel spins (1.3 μB on Mn)", "energy_meV_per_magnetic_atom": 0}, {"order": "spins opposed in all of the Mn–Mn pairs at 3.32 Å, none at 4.69 Å and none at 4.72 Å (1.3 μB on Mn)", "energy_meV_per_magnetic_atom": 59}]}, "structure": {"cell": {"a": 8.847, "b": 11.154, "c": 3.33}, "sites": [["Sc", "4g", 0.0567, 0.1285, 0], ["Sc", "4g", 0.1803, 0.4148, 0], ["Mn", "4g", 0.1394, 0.6802, 0], ["B", "4h", 0.02, 0.288, 0.5], ["B", "4h", 0.0529, 0.5656, 0.5], ["B", "4h", 0.102, 0.972, 0.5], ["B", "4h", 0.1306, 0.8169, 0.5], ["B", "4h", 0.2064, 0.2362, 0.5], ["B", "4h", 0.2494, 0.0793, 0.5]], "relaxed_in": "r²SCAN", "starting_structure": "a calculated one from the Open Quantum Materials Database"}, "ground_state": {"method": "r²SCAN", "program": "dft", "energy_above_hull_meV_per_atom": 0}, "notes_on_the_results": {"notes": ["By their coarse meshes of k-points, the list's energies can be several meV off.", "Spins are parallel out to 3.33 Å, and opposed in all of the Mn–Mn pairs at 4.69 Å and in all at 4.72 Å. The spins form alternating (010) layers, 1.6 to 4.0 Å apart.", "This is the lowest state found from 19 collinear starts. The list's distances and energies, per Mn, are from rougher runs with fewer k-points, on the structure relaxed from parallel spins. With the two compared states relaxed and with the full k-points, this state lies 51 meV per Mn below parallel spins. The list leaves out further states, from −1.7 up."]}}